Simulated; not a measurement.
{"formula": "Pu2N2Te", "space_group": "I4/mmm", "property": "orbital make-up of the electronic states", "method": {"name": "r²SCAN, with Löwdin's projections of the states", "program": "our DFT code", "known_error": "In our tests on 61 crystals, our DFT code and VASP agreed within 0.05 eV on a centre and 1 point on a share nine times in ten, but another choice of orbitals often changes a share by 10 to 60% of itself, and typically moves a centre by 0.1 eV, or by 0.3 for an early metal's d and 0.7 for a metal's p."}, "notes": ["Our DFT code projects the states on free atoms' orbitals, made orthogonal by Löwdin's method, and our own script averages over energy, so counts and shares are approximate.", "A shell's centre is the mean energy of the middle 80% of its filled states, over all its element's atoms, and its marks are the means around their 10% and 90% points. Its count includes its share of the bonds, so a formally empty shell has one too.", "What a shell has below the lowest energy that is counted, as in the 2s bands of N, O and F, is left out, so its count can be short.", "Energies are from the Fermi level, and states are counted down to −12 eV, or −17 for Te 5s. A shell may have gaps between its marks, so its centre is a mean and needn't be a level. Weight in a distant band can pull a mark far out, and the centre too.", "In reality the 5f states of Pu are much changed by spin–orbit coupling and by correlation, which are left out, so their figures are only a rough guide.", "Densities of states are of both spins, and are converged to about 5%, except beside narrow peaks and in dips. Those at the Fermi level are averaged over about 0.1 eV, so beside a steep edge they take in its tail.", "The rest of the states lies in shells that aren't named, such as most elements' outer s, or in no orbital, as between the atoms. Most metals' empty p shells aren't projected on, so their neighbours' counts and shares take in part of that weight.", "The d shell of Pu is wide enough to take in part of the neighbours' states, so its weight in the filled states and at the Fermi level can be too high.", "These states are calculated without spin–orbit coupling, which would split Te 5p.", "The remaining notes are on the crystal's structure and ground state.", "A partly filled 5f shell has several states in r²SCAN, and a calculation can end in one that is up to 0.1 eV per atom above the lowest, with another gap and another ranking of the magnetic orders. In our tests, r²SCAN's volumes for metals with moments on plutonium ran from 6% too small to 10% too large.", "The ground state's moments on plutonium are the spins alone, without the orbital moments that spin–orbit coupling brings. The real moments on plutonium, and their order, may be quite different, and in many such metals they vanish.", "DFT can miss strong correlation in the 5f bands of plutonium, so the real states at the Fermi level may be quite different.", "r²SCAN can give a metal moments that are too large, or that the real one lacks, and can choose the wrong order."], "caution": "Some of these results are doubtful; see the notes after them.", "structure": {"cell": {"a": 3.92, "c": 12.647}, "sites": [["Pu", "4e", 0, 0, 0.3371], ["N", "4d", 0, 0.5, 0.25], ["Te", "2a", 0, 0, 0]], "relaxed_in": "r²SCAN", "starting_structure": "a guess, made by putting other elements into another crystal's structure, and relaxing or resizing it with learned potentials"}, "values": {"filled_shells": {"Pu 6d": {"electrons_per_atom": 1.8, "centre_eV": -3.69, "lower_mark_eV": -7.6, "upper_mark_eV": -1.6}, "Pu 5f": {"electrons_per_atom": 5.0, "centre_eV": -1.65, "lower_mark_eV": -3.4, "upper_mark_eV": -0.6}, "N 2p": {"electrons_per_atom": 3.6, "centre_eV": -3.49, "lower_mark_eV": -4.7, "upper_mark_eV": -1.9}, "Te 5s": {"electrons_per_atom": 1.6, "centre_eV": -11.01, "lower_mark_eV": -11.4, "upper_mark_eV": -9.3}, "Te 5p": {"electrons_per_atom": 4.2, "centre_eV": -2.47, "lower_mark_eV": -4.3, "upper_mark_eV": -1.1}}, "states_at_the_fermi_level_per_eV_per_atom": 0.36, "mean_states_per_eV_per_atom_in_ranges_from_the_fermi_level": {"−1.5 to 0 eV": 0.81, "−0.3 to 0 eV": 0.21, "0 to 0.3 eV": 1.61, "0 to 1.5 eV": 0.88}, "shares_at_the_fermi_level_percent": {"Pu 5f": 88, "N 2p": 4, "Pu 6d": 4, "Te 5p": 2, "the rest": 1}, "states_at_the_fermi_level_per_eV_per_atom_of_its_element": {"Pu 6d": 0.037, "Pu 5f": 0.8, "N 2p": 0.039, "Te 5s": 0.003, "Te 5p": 0.042}}, "ground_state": {"method": "r²SCAN", "program": "our DFT code", "energy_above_hull_meV_per_atom": 0, "magnetic_order": "ferromagnetic"}, "notes_on_the_results": {"notes": ["Averaged over about 0.1 eV, the curve that gives the ranges' means has 0.625 at its own Fermi level, so the figures at the Fermi level depend much on how the states are smeared and sampled.", "Within 1.5 eV of the Fermi level the density of states, per eV and atom and averaged over about 0.1 eV, is highest (2.21) at the lower end of that range. Within 1.5 eV of the Fermi level it is lowest (0.21) at −0.15 eV.", "The remaining notes are on the crystal's structure and ground state.", "Spin–orbit coupling takes the ground state's density of states at the Fermi level from 0.36 to 0.26 per eV per atom."]}, "run_times": {"this_property": ["Our DFT code, r²SCAN single point with density of states (5 atoms, 10×10×10 k-mesh, 18×18×18 k-mesh for the density of states, spin-polarised): 52 s on 16 vCPUs (AMD EPYC)."]}}